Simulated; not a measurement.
{"formula": "FrIrF6", "space_group": "C2/m", "property": "magnetic ordering temperature, exchange couplings and magnons", "method": {"name": "r²SCAN fit to collinear orders' energies, with a classical Monte Carlo", "program": "The DFT code and UppASD 6.0.2", "known_error": "On insulators in our tests, it came within a quarter of the measured ordering temperature for 8 of 17, and was mostly too high."}, "notes": ["These values belong to the calculated collinear order, which may well not be the real one, and another order would have others.", "The couplings are from the energies of collinear orders, with the relaxed crystal held. 17 runs were made, in cells of up to 32 atoms. The k-meshes have 32 to 64 points.", "The model leaves out anisotropy, which can hold a collinear order against a small gain.", "The Curie–Weiss temperature is much rougher than an ordering temperature, and can have the wrong sign where couplings compete.", "A coupling's neighbours are the number of such pairs that an atom of its first site has, on average.", "With the same couplings, quantum spins S would have mean-field and Curie–Weiss temperatures (S + 1)/S times as large as these classical ones.", "The values leave out spin–orbit coupling.", "The remaining notes are on the crystal's structure and ground state.", "Nearly all the compounds of Fr from which the hull is built are copies of like elements' compounds, so a missing competing phase is likelier than usual.", "The magnetic orders were compared without spin–orbit coupling, which is strong on Ir, and can change which is lowest.", "r²SCAN can choose the wrong magnetic order, or give one to a crystal that really has none."], "caution": "Some of these results are doubtful; see the notes after them.", "values": {"neel_temperature_K": null, "mean_field_temperature_K": null, "curie_weiss_temperature_K": -3.8, "model_keeps_the_order": false, "magnon_bandwidth_meV": null, "mean_spins_with_what_they_induce_μB": {"Ir": 2.0}, "chief_couplings": [{"pair": "Ir–Ir", "distance_Å": 5.67, "neighbours": 2, "spins": "opposed", "J_meV": -0.65}, {"pair": "Ir–Ir", "distance_Å": 5.92, "neighbours": 2, "spins": "parallel", "J_meV": 0.09}, {"pair": "Ir–Ir", "distance_Å": 5.92, "neighbours": 2, "spins": "opposed", "J_meV": 0.08}, {"pair": "Ir–Ir", "distance_Å": 6.21, "neighbours": 4, "spins": "half opposed", "J_meV": 0.04}, {"pair": "Ir–Ir", "distance_Å": 6.45, "neighbours": 2, "spins": "opposed", "J_meV": -0.04}, {"pair": "Ir–Ir", "distance_Å": 8.57, "neighbours": 2, "spins": "parallel", "J_meV": -0.05}]}, "structure": {"cell": {"a": 10.388, "b": 5.666, "c": 6.453, "beta": 124.61}, "sites": [["Fr", "2a", 0, 0, 0], ["Ir", "2d", 0, 0.5, 0.5], ["F", "4i", 0.4113, 0, 0.6903], ["F", "8j", 0.1453, 0.2694, 0.7163]], "relaxed_in": "r²SCAN", "starting_structure": "a guess, made by putting other elements into another crystal's structure, with its cell estimated from like compounds, by learned potentials and a fit to DFT's volumes"}, "ground_state": {"method": "r²SCAN", "program": "dft", "energy_above_hull_meV_per_atom": 0, "magnetic_order": "antiferromagnetic"}, "notes_on_the_results": {"notes": ["They are fitted to E = −Σ J e·e over pairs of unit vectors, so a positive J favours parallel spins. There are 7 couplings, out to 8.6 Å, which take in those of longer bonds. The fit misses the energies by 0.02 meV per spin, where those energies span 1.6 meV per spin.", "All of one atom's couplings add up to: Ir +1.30 meV. In such a sum each counts as positive where it favours this order. In the model, parallel spins lie 1.1 meV per spin above this order, with the structure held.", "Cooled in UppASD, the model ends in a spiral or canted state, 0.09 meV per spin below this order. That gain is 11.9% of the cooled state's energy. In that state the Ir–Ir pairs at 5.92 Å that are parallel in this order have a mean cosine of 0.00, and the Ir–Ir pairs at 8.57 Å that are parallel in this order have a mean cosine of −1.00.", "In a classical Monte Carlo (UppASD) the cooled state orders at 2.5 K, against 5.7 K in mean field. Since that state isn't the collinear order that was calculated, neither of its temperatures is given as a value.", "The remaining notes are on the crystal's structure and ground state.", "The crystal's relaxation began in space group R-3m with 8 atoms in the primitive cell, and didn't keep that symmetry.", "Without a U, the gap in r²SCAN of a compound with moments on an open d shell can be several times too narrow.", "By the formula's charges, its Ir has four 5d electrons, and in an octahedron spin–orbit coupling usually leaves such an ion with no moment (J = 0). So the real crystal may well have no moments on Ir, and no order of them. In our tests K₂OsBr₆ and Ba₂YIrO₆ kept their moments even with the coupling, though both are really non-magnetic (Warzanowski et al., doi:10.1103/PhysRevB.108.125120, 2023; and Hammerath et al., arXiv:1707.06027, 2017)."]}, "run_times": {"this_property": ["r²SCAN single point, 17 runs (spin-polarised): from 24 s to 93 s (both of those: 32 atoms, 36 k-points) on 16 vCPUs, summing to 15 min.", "UppASD, classical Heisenberg Monte Carlo temperature scan with the model's ground state (2 spins and 14 couplings per cell, supercells of some thousands of spins): 17 s on 16 vCPUs (Intel Xeon).", "Together these used 4.1 vCPU-hours."]}}